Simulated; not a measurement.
{"material": "Ti₃Rh₅ on GaN(10-10)", "family": "contacts to nitride semiconductors", "design": {"semiconductor": "GaN", "face": "(10-10)", "contact": "Ti3Rh5"}, "name": "Ti₃Rh₅ on GaN(10-10)", "semiconductor": "GaN", "semiconductor_face": "(10-10)", "contact": "Ti3Rh5", "contact_structure": "relaxed from COD 1523696", "contact_space_group": "Pbam", "spin": "none, so any magnetic order is left out", "terminating_element": null, "segregated_element": null, "method": "Periodic cells of alternating semiconductor and contact, each with two interfaces and its own orientation of the contact, which takes the strain. The learned potential PET-MAD chose each cell's endings and arrangement. Our DFT code then relaxed all but the semiconductor's middle in r²SCAN (PAW, 480 eV). A barrier joins r²SCAN's Fermi level to the bulk's HSE06 band edges through the electrostatic potential in that middle, with spin–orbit coupling in the valence edge. It and the interface energy are means of the cell's two interfaces. The interface energy is against the bulk semiconductor and the strained contact, whose strain energy is the learned potential's, at the chemical potentials given, which are in the middle of any range that is left free, and against the pure element for any added atoms. That with no reservoir has each cell at the potentials that favour it least, of those that the two crystals allow. A relaxation has settled once its forces are under 0.12 eV/Å and the next step promises under 0.03 eV, or once they are under 0.35 eV/Å and two steps have gained under 0.03 eV.", "check_against_measurements": {"summary": "This method failed its comparison with measurements on such contacts. Against published electron barriers of 13 contacts on GaN and AlN, it was 1.16 eV off (root mean square), though studies of n-type and p-type layers differ by more than that among themselves. Within one study, the difference between two contacts was 1.00 eV off, which is worse than the 0.42 eV of predicting none. AlGaN₂, BN, most compounds and interface energies are unchecked. That comparison came before the search was made to favour stoichiometric faces, and a rerun of most of its cases was still worse than predicting none. The calculated gaps of GaN and AlN are 3.15 and 5.61 eV, against a measured 3.43 (Liu et al., MRS Proceedings) and 6.02 (Physical Review B 82, 075208, 2010). So these values are this method's, and aren't known to be a real contact's.", "properties": {}}, "notes": ["with one cell, the barrier is that of the arrangement found, and another search could give a different one", "every interface is clean and at 0 K; the search lets the outer 3 to 4 Å of each crystal mix, which for a reactive metal can take up most or all of the contact, as that may be only 11 Å thick", "the search is short and can miss the lowest arrangement, and the barriers have no image lowering or band bending", "the k-mesh is shifted to leave out the zone's centre, so states at a band's very edge aren't sampled; a negative barrier means that the Fermi level lies in the band, and its size is rough", "VASP supplied the band edges' small steps from the k-mesh to the true extrema, and the spin–orbit shift", "in choosing the cells, any more or less N than a stoichiometric face has was priced at whichever end of the semiconductor's range of chemical potentials favours it least"], "electron_barrier_eV": 0.95, "hole_barrier_eV": 2.21, "hse06_band_gap_eV": 3.15, "interface_energy_J_per_m2": 0.78, "interface_energy_with_no_reservoir_J_per_m2": 1.54, "values_are": "means over the cells", "cells_without_a_result": 0, "barrier_standard_error_eV": 0.27, "barrier_standard_error_is": "from the 0.27 eV by which such a contact's cells usually scatter", "chemical_potentials_against_the_elements_eV": {"Ga": -0.65, "N": -0.65, "Ti": -1.12, "Rh": -0.67}, "cells": [{"contact_face": "(010)", "contact_strains_percent": [3.5, -3.2], "area_angstrom2": 66.2, "formula": "Ga72N72Rh54Ti38", "electron_barrier_eV": 0.95, "hole_barrier_eV": 2.21, "interface_energy_J_per_m2": 0.78, "k_mesh": [6, 2, 1], "largest_force_eV_per_angstrom": 0.118, "relaxation_settled": true, "thickest_mixed_layer_angstrom": 0.0, "contact_atoms": 92, "contact_atoms_over_3.6_angstrom_from_the_semiconductors": 68, "structure_from_the_learned_potential": {"lattice_angstrom": [[0.0, 5.194, 0.0], [-12.754, 0.0, 0.0], [0.01, 0.016, 45.637]], "species": ["Ti", "Ti", "Ti", "Rh", "Rh", "Rh", "Rh", "Rh", "Ti", "Ti", "Ti", "Rh", "Rh", "Rh", "Rh", "Ti", "Ti", "Ti", "Ti", "Ga", "Ga", "N", "N", "Ga", "Ga", "N", "N", "N", "N", "Ga", "Ga", "N", "N", "Ga", "Ga", "Ga", "N", "Ga", "Ga", "N", "N", "N", "Ga", "N", "Ga", "N", "N", "Ga", "Ga", "Ga", "N", "N", "N", "Ga", "Ga", "N", "N", "Ga", "Ga", "Ga", "N", "Ga", "N", "Ga", "N", "Ga", "N", "Ga", "N", "Ga", "N", "Ga", "N", "Ga", "N", "Ga", "N", "Ga", "N", "Ga", "N", "Ga", "N", "Ga", "N", "Ga", "N", "Ga", "N", "Ga", "N", "Ga", "N", "Ga", "N", "Ga", "N", "Ga", "N", "Ga", "N", "Ga", "N", "Ga", "N", "Ga", "N", "Ga", "N", "Ga", "N", "Ga", "N", "Ga", "N", "Ga", "N", "Ga", "N", "Ga", "N", "Ga", "N", "Ga", "Ga", "N", "N", "Ga", "Ga", "N", "N", "N", "Ga", "Ga", "Ga", "N", "N", "Ga", "N", "Ga", "N", "N", "N", "Ga", "Ga", "N", "Ga", "Ga", "Ga", "N", "N", "Ga", "Ga", "N", "N", "N", "N", "Ga", "Ga", "N", "N", "Ga", "Ga", "Ti", "Ti", "Ti", "Ti", "Rh", "Rh", "Rh", "Rh", "Ti", "Ti", "Ti", "Rh", "Rh", "Rh", "Rh", "Rh", "Ti", "Ti", "Ti", "Rh", "Rh", "Rh", "Rh", "Rh", "Rh", "Ti", "Ti", "Ti", "Rh", "Rh", "Rh", "Ti", "Ti", "Ti", "Rh", "Rh", "Rh", "Rh", "Rh", "Rh", "Ti", "Ti", "Ti", "Rh", "Rh", "Rh", "Rh", "Rh", "Rh", "Ti", "Ti", "Ti", "Rh", "Rh", "Rh", "Ti", "Ti", "Ti", "Rh", "Rh", "Rh", "Rh", "Rh", "Rh", "Ti", "Ti", "Ti", "Rh", "Rh", "Rh", "Rh", "Rh", "Rh"], "cartesian_positions_angstrom": [[-3.192, 2.096, -16.568], [-11.703, 2.027, -16.454], [-7.438, 2.026, -16.454], [-3.192, 4.82, -16.254], [-11.66, 4.764, -16.151], [-7.476, 4.762, -16.149], [-5.273, 1.302, -15.183], [-1.112, 1.303, -15.183], [-5.236, 3.966, -15.108], [-1.149, 3.968, -15.108], [-9.569, 3.677, -14.977], [-9.57, 1.12, -14.98], [-3.192, 2.973, -14.018], [-11.997, 3.073, -13.917], [-7.14, 3.069, -13.916], [-3.192, 0.487, -13.125], [-6.514, 0.508, -13.035], [-12.62, 0.509, -13.036], [-9.566, 0.086, -12.73], [-4.95, 2.772, -12.241], [-1.43, 2.773, -12.241], [-4.849, 0.63, -12.03], [-1.529, 0.632, -12.031], [-8.194, 2.691, -11.828], [-10.94, 2.69, -11.83], [-8.013, 0.673, -11.771], [-11.118, 0.675, -11.771], [-4.818, 3.227, -10.277], [-1.561, 3.228, -10.277], [-4.796, 5.183, -10.172], [-1.581, 5.183, -10.173], [-7.988, 3.238, -9.993], [-11.144, 3.239, -9.994], [-7.97, 5.182, -9.962], [-11.162, 5.182, -9.962], [-3.189, 2.591, -9.351], [-3.189, 0.626, -9.281], [-6.337, 2.585, -9.208], [-0.041, 2.585, -9.209], [-6.339, 0.631, -9.177], [-0.039, 0.632, -9.176], [-9.566, 0.636, -9.09], [-9.566, 2.581, -9.067], [-3.189, 3.223, -7.471], [-3.188, 5.188, -7.409], [-0.02, 3.23, -7.371], [-6.358, 3.229, -7.371], [-6.352, 5.186, -7.329], [-0.026, 5.186, -7.329], [-9.566, 5.185, -7.26], [-9.566, 3.237, -7.27], [-4.756, 0.637, -6.45], [-1.622, 0.637, -6.45], [-4.755, 2.594, -6.463], [-1.622, 2.594, -6.463], [-11.185, 0.637, -6.418], [-7.946, 0.637, -6.418], [-11.188, 2.592, -6.413], [-7.942, 2.592, -6.413], [-4.776, 0.001, -4.599], [-4.777, 3.235, -4.622], [-1.6, 0.001, -4.599], [-1.601, 3.235, -4.622], [-11.165, -0.002, -4.576], [-11.166, 3.24, -4.59], [-7.965, -0.002, -4.576], [-7.966, 3.24, -4.59], [-6.377, 2.599, -3.682], [-6.377, 0.642, -3.682], [-3.188, 2.599, -3.682], [-3.188, 0.642, -3.682], [0.0, 2.599, -3.682], [0.0, 0.642, -3.682], [-9.565, 2.599, -3.682], [-9.565, 0.642, -3.682], [-3.188, 0.002, -1.841], [-3.188, 3.239, -1.841], [0.0, 0.002, -1.841], [0.0, 3.239, -1.841], [-9.565, 0.002, -1.841], [-9.565, 3.239, -1.841], [-6.377, 0.002, -1.841], [-6.377, 3.239, -1.841], [-4.783, 2.599, -0.92], [-4.783, 0.642, -0.92], [-1.594, 2.599, -0.92], [-1.594, 0.642, -0.92], [-11.16, 2.599, -0.92], [-11.16, 0.642, -0.92], [-7.971, 2.599, -0.92], [-7.971, 0.642, -0.92], [-1.594, 0.002, 0.92], [-1.594, 3.239, 0.92], [-11.16, 0.002, 0.92], [-11.16, 3.239, 0.92], [-7.971, 0.002, 0.92], [-7.971, 3.239, 0.92], [-4.783, 0.002, 0.92], [-4.783, 3.239, 0.92], [-3.188, 2.599, 1.841], [-3.188, 0.642, 1.841], [0.0, 2.599, 1.841], [0.0, 0.642, 1.841], [-9.565, 2.599, 1.841], [-9.565, 0.642, 1.841], [-6.377, 2.599, 1.841], [-6.377, 0.642, 1.841], [0.0, 0.002, 3.682], [0.0, 3.239, 3.682], [-9.565, 0.002, 3.682], [-9.565, 3.239, 3.682], [-6.377, 0.002, 3.682], [-6.377, 3.239, 3.682], [-3.188, 0.002, 3.682], [-3.188, 3.239, 3.682], [-1.6, 2.6, 4.6], [-1.6, 0.64, 4.621], [-11.165, 2.598, 4.577], [-11.166, 0.645, 4.589], [-7.965, 2.598, 4.577], [-7.966, 0.645, 4.589], [-4.776, 2.6, 4.6], [-4.777, 0.64, 4.621], [-7.942, 5.196, 6.413], [-11.188, 5.196, 6.413], [-11.184, 3.241, 6.418], [-7.945, 3.241, 6.418], [-4.755, 5.198, 6.464], [-1.621, 5.198, 6.464], [-1.621, 3.241, 6.45], [-4.755, 3.241, 6.45], [-9.565, 0.649, 7.27], [-9.564, 2.598, 7.261], [-0.025, 2.599, 7.329], [-6.35, 2.599, 7.33], [-0.019, 0.642, 7.371], [-6.358, 0.642, 7.372], [-3.188, 2.601, 7.409], [-3.188, 0.636, 7.471], [-9.564, 5.192, 9.068], [-9.564, 3.247, 9.091], [-0.037, 3.243, 9.176], [-6.338, 3.243, 9.177], [-0.04, 5.196, 9.209], [-6.336, 5.196, 9.21], [-3.187, 3.237, 9.28], [-3.187, 5.202, 9.35], [-11.16, 2.602, 9.963], [-7.967, 2.602, 9.964], [-11.143, 0.659, 9.993], [-7.988, 0.659, 9.995], [-4.794, 2.602, 10.172], [-1.579, 2.603, 10.172], [-4.816, 0.646, 10.277], [-1.56, 0.647, 10.276], [-11.116, 3.291, 11.771], [-8.008, 3.292, 11.772], [-10.942, 0.115, 11.828], [-8.19, 0.117, 11.83], [-1.528, 3.248, 12.027], [-4.845, 3.247, 12.027], [-1.426, 0.196, 12.238], [-4.944, 0.194, 12.238], [-9.563, 2.709, 12.73], [-12.621, 3.122, 13.034], [-6.507, 3.122, 13.036], [-3.188, 3.101, 13.122], [-11.991, 0.486, 13.922], [-7.136, 0.485, 13.92], [-3.187, 0.39, 14.021], [-9.564, 3.733, 14.986], [-9.563, 1.097, 14.977], [-5.23, 1.384, 15.109], [-1.143, 1.386, 15.107], [-5.27, 3.912, 15.188], [-1.102, 3.913, 15.187], [-7.47, 2.18, 16.155], [-11.657, 2.182, 16.155], [-3.186, 2.238, 16.258], [-11.696, 4.64, 16.453], [-7.43, 4.638, 16.451], [-3.184, 4.707, 16.565], [-1.051, 0.628, 17.474], [-5.324, 0.626, 17.473], [-9.564, 0.615, 17.371], [-1.051, 3.22, 17.868], [-5.322, 3.218, 17.868], [-9.563, 3.216, 17.81], [-11.679, 2.059, 18.702], [-3.186, 2.07, 18.785], [-7.448, 2.059, 18.702], [-11.676, 4.785, 19.1], [-3.184, 4.796, 19.156], [-7.447, 4.785, 19.1], [-1.044, 3.893, 20.242], [-5.326, 3.894, 20.242], [-9.562, 3.884, 20.208], [-1.047, 1.295, 20.251], [-5.322, 1.295, 20.25], [-9.562, 1.286, 20.219], [-11.675, 2.996, 21.341], [-3.185, 3.0, 21.354], [-7.448, 2.996, 21.34], [-11.673, 0.521, 21.699], [-3.186, 0.524, 21.708], [-7.451, 0.521, 21.698], [-1.047, 4.596, 22.618], [-5.32, 4.595, 22.618], [-9.56, 4.57, 22.616], [-1.049, 1.998, 23.023], [-5.322, 1.998, 23.023], [-9.562, 1.973, 23.024], [-11.674, 3.121, 23.936], [-3.186, 3.124, 23.928], [-7.452, 3.121, 23.936], [-11.673, 0.4, 24.3], [-3.183, 0.404, 24.287], [-7.446, 0.4, 24.3], [-1.043, 1.298, 25.398], [-5.326, 1.299, 25.398], [-9.561, 1.287, 25.432], [-1.046, 3.893, 25.389], [-5.322, 3.894, 25.39], [-9.561, 3.884, 25.421], [-11.675, 2.191, 26.539], [-3.184, 2.203, 26.482], [-7.448, 2.191, 26.539], [-11.676, 4.66, 26.936], [-3.182, 4.67, 26.852], [-7.444, 4.659, 26.935], [-1.048, 0.625, 27.773], [-5.32, 0.623, 27.774], [-9.56, 0.622, 27.832], [-1.047, 3.228, 28.164], [-5.322, 3.226, 28.165], [-9.561, 3.215, 28.266]]}, "structure_relaxed_in_r2scan": {"lattice_angstrom": [[0.0, 5.194, 0.0], [-12.754, 0.0, 0.0], [0.002, 0.006, 45.625]], "species": ["Ti", "Ti", "Ti", "Rh", "Rh", "Rh", "Rh", "Rh", "Ti", "Ti", "Ti", "Rh", "Rh", "Rh", "Rh", "Ti", "Ti", "Ti", "Ti", "Ga", "Ga", "N", "N", "Ga", "Ga", "N", "N", "N", "N", "Ga", "Ga", "N", "N", "Ga", "Ga", "Ga", "N", "Ga", "Ga", "N", "N", "N", "Ga", "N", "Ga", "N", "N", "Ga", "Ga", "Ga", "N", "N", "N", "Ga", "Ga", "N", "N", "Ga", "Ga", "Ga", "N", "Ga", "N", "Ga", "N", "Ga", "N", "Ga", "N", "Ga", "N", "Ga", "N", "Ga", "N", "Ga", "N", "Ga", "N", "Ga", "N", "Ga", "N", "Ga", "N", "Ga", "N", "Ga", "N", "Ga", "N", "Ga", "N", "Ga", "N", "Ga", "N", "Ga", "N", "Ga", "N", "Ga", "N", "Ga", "N", "Ga", "N", "Ga", "N", "Ga", "N", "Ga", "N", "Ga", "N", "Ga", "N", "Ga", "N", "Ga", "N", "Ga", "N", "Ga", "Ga", "N", "N", "Ga", "Ga", "N", "N", "N", "Ga", "Ga", "Ga", "N", "N", "Ga", "N", "Ga", "N", "N", "N", "Ga", "Ga", "N", "Ga", "Ga", "Ga", "N", "N", "Ga", "Ga", "N", "N", "N", "N", "Ga", "Ga", "N", "N", "Ga", "Ga", "Ti", "Ti", "Ti", "Ti", "Rh", "Rh", "Rh", "Rh", "Ti", "Ti", "Ti", "Rh", "Rh", "Rh", "Rh", "Rh", "Ti", "Ti", "Ti", "Rh", "Rh", "Rh", "Rh", "Rh", "Rh", "Ti", "Ti", "Ti", "Rh", "Rh", "Rh", "Ti", "Ti", "Ti", "Rh", "Rh", "Rh", "Rh", "Rh", "Rh", "Ti", "Ti", "Ti", "Rh", "Rh", "Rh", "Rh", "Rh", "Rh", "Ti", "Ti", "Ti", "Rh", "Rh", "Rh", "Ti", "Ti", "Ti", "Rh", "Rh", "Rh", "Rh", "Rh", "Rh", "Ti", "Ti", "Ti", "Rh", "Rh", "Rh", "Rh", "Rh", "Rh"], "cartesian_positions_angstrom": [[-3.188, 2.118, -16.553], [-11.71, 2.069, -16.473], [-7.421, 2.069, -16.473], [-3.188, 4.843, -16.227], [-11.651, 4.792, -16.127], [-7.479, 4.791, -16.127], [-5.276, 1.295, -15.185], [-1.102, 1.295, -15.185], [-5.232, 3.957, -15.038], [-1.145, 3.958, -15.038], [-9.565, 3.632, -14.897], [-9.565, 1.103, -15.035], [-3.188, 2.923, -14.004], [-11.977, 3.028, -13.93], [-7.154, 3.028, -13.931], [-3.188, 0.521, -13.137], [-6.462, 0.534, -13.02], [-12.669, 0.534, -13.02], [-9.565, 0.309, -12.778], [-4.945, 2.791, -12.239], [-1.432, 2.791, -12.239], [-4.836, 0.655, -11.998], [-1.541, 0.655, -11.998], [-8.207, 2.705, -11.842], [-10.924, 2.705, -11.841], [-7.968, 0.648, -11.77], [-11.163, 0.648, -11.77], [-4.815, 3.246, -10.262], [-1.562, 3.246, -10.262], [-4.796, 5.196, -10.161], [-1.581, 5.196, -10.161], [-7.99, 3.245, -9.996], [-11.14, 3.245, -9.995], [-7.967, 5.185, -9.971], [-11.163, 5.185, -9.971], [-3.188, 2.604, -9.356], [-3.189, 0.642, -9.264], [-6.34, 2.595, -9.219], [-0.037, 2.595, -9.218], [-6.342, 0.644, -9.165], [-0.035, 0.644, -9.165], [-9.565, 0.648, -9.092], [-9.565, 2.591, -9.076], [-3.188, 3.238, -7.462], [-3.188, 5.2, -7.408], [-0.018, 3.24, -7.366], [-6.359, 3.24, -7.366], [-6.353, 5.194, -7.334], [-0.024, 5.194, -7.334], [-9.565, 5.191, -7.274], [-9.565, 3.243, -7.266], [-4.758, 0.644, -6.442], [-1.619, 0.643, -6.442], [-4.757, 2.601, -6.469], [-1.62, 2.6, -6.469], [-11.182, 0.643, -6.414], [-7.949, 0.643, -6.414], [-11.188, 2.597, -6.418], [-7.943, 2.597, -6.418], [-4.776, 0.002, -4.604], [-4.777, 3.237, -4.618], [-1.601, 0.001, -4.604], [-1.6, 3.236, -4.618], [-11.165, -0.0, -4.583], [-11.165, 3.242, -4.585], [-7.965, -0.0, -4.583], [-7.965, 3.242, -4.585], [-6.377, 2.599, -3.682], [-6.377, 0.642, -3.682], [-3.188, 2.599, -3.682], [-3.188, 0.642, -3.682], [0.0, 2.599, -3.682], [0.0, 0.642, -3.682], [-9.565, 2.599, -3.682], [-9.565, 0.642, -3.682], [-3.188, 0.002, -1.841], [-3.188, 3.239, -1.841], [0.0, 0.002, -1.841], [0.0, 3.239, -1.841], [-9.565, 0.002, -1.841], [-9.565, 3.239, -1.841], [-6.377, 0.002, -1.841], [-6.377, 3.239, -1.841], [-4.783, 2.599, -0.92], [-4.783, 0.642, -0.92], [-1.594, 2.599, -0.92], [-1.594, 0.642, -0.92], [-11.16, 2.599, -0.92], [-11.16, 0.642, -0.92], [-7.971, 2.599, -0.92], [-7.971, 0.642, -0.92], [-1.594, 0.002, 0.92], [-1.594, 3.239, 0.92], [-11.16, 0.002, 0.92], [-11.16, 3.239, 0.92], [-7.971, 0.002, 0.92], [-7.971, 3.239, 0.92], [-4.783, 0.002, 0.92], [-4.783, 3.239, 0.92], [-3.188, 2.599, 1.841], [-3.188, 0.642, 1.841], [0.0, 2.599, 1.841], [0.0, 0.642, 1.841], [-9.565, 2.599, 1.841], [-9.565, 0.642, 1.841], [-6.377, 2.599, 1.841], [-6.377, 0.642, 1.841], [0.0, 0.002, 3.682], [0.0, 3.239, 3.682], [-9.565, 0.002, 3.682], [-9.565, 3.239, 3.682], [-6.377, 0.002, 3.682], [-6.377, 3.239, 3.682], [-3.188, 0.002, 3.682], [-3.188, 3.239, 3.682], [-1.601, 2.597, 4.603], [-1.6, 0.638, 4.618], [-11.165, 2.596, 4.583], [-11.165, 0.644, 4.585], [-7.965, 2.596, 4.583], [-7.965, 0.644, 4.585], [-4.776, 2.597, 4.603], [-4.777, 0.638, 4.618], [-7.942, 5.194, 6.418], [-11.188, 5.194, 6.418], [-11.181, 3.24, 6.414], [-7.949, 3.24, 6.414], [-4.756, 5.197, 6.47], [-1.621, 5.197, 6.47], [-1.617, 3.24, 6.441], [-4.759, 3.24, 6.441], [-9.565, 0.645, 7.266], [-9.565, 2.593, 7.273], [-0.024, 2.596, 7.334], [-6.353, 2.596, 7.334], [-0.018, 0.642, 7.366], [-6.358, 0.642, 7.367], [-3.188, 2.605, 7.408], [-3.188, 0.645, 7.462], [-9.565, 5.185, 9.076], [-9.565, 3.243, 9.092], [-0.034, 3.239, 9.165], [-6.342, 3.238, 9.166], [-0.038, 5.19, 9.218], [-6.339, 5.189, 9.219], [-3.188, 3.235, 9.265], [-3.188, 5.198, 9.354], [-11.163, 2.585, 9.971], [-7.968, 2.585, 9.972], [-11.141, 0.645, 9.995], [-7.99, 0.644, 9.996], [-4.796, 2.597, 10.162], [-1.58, 2.597, 10.162], [-4.814, 0.647, 10.262], [-1.563, 0.647, 10.261], [-11.161, 3.242, 11.77], [-7.969, 3.242, 11.771], [-10.923, 0.104, 11.841], [-8.207, 0.104, 11.842], [-1.54, 3.252, 11.998], [-4.837, 3.251, 11.999], [-1.431, 0.193, 12.238], [-4.945, 0.193, 12.239], [-9.565, 2.891, 12.776], [-12.667, 3.131, 13.02], [-6.464, 3.13, 13.02], [-3.188, 3.117, 13.135], [-11.974, 0.435, 13.929], [-7.153, 0.434, 13.93], [-3.187, 0.327, 14.003], [-9.563, 3.7, 15.03], [-9.563, 1.033, 14.896], [-5.23, 1.362, 15.037], [-1.144, 1.362, 15.036], [-5.274, 3.894, 15.184], [-1.1, 3.894, 15.184], [-7.478, 2.197, 16.125], [-11.649, 2.197, 16.125], [-3.187, 2.247, 16.226], [-11.708, 4.668, 16.471], [-7.419, 4.668, 16.471], [-3.187, 4.717, 16.552], [-1.049, 0.663, 17.434], [-5.324, 0.663, 17.434], [-9.564, 0.639, 17.324], [-1.053, 3.244, 17.856], [-5.32, 3.243, 17.856], [-9.563, 3.237, 17.812], [-11.681, 2.067, 18.687], [-3.186, 2.08, 18.761], [-7.446, 2.067, 18.687], [-11.682, 4.806, 19.084], [-3.186, 4.822, 19.137], [-7.444, 4.806, 19.084], [-1.047, 3.869, 20.229], [-5.326, 3.869, 20.229], [-9.563, 3.851, 20.196], [-1.047, 1.272, 20.233], [-5.326, 1.272, 20.233], [-9.563, 1.258, 20.202], [-11.676, 2.922, 21.331], [-3.186, 2.927, 21.341], [-7.45, 2.922, 21.331], [-11.67, 0.454, 21.706], [-3.186, 0.46, 21.715], [-7.457, 0.454, 21.706], [-1.05, 4.523, 22.606], [-5.323, 4.523, 22.606], [-9.563, 4.483, 22.612], [-1.05, 1.926, 23.017], [-5.323, 1.926, 23.017], [-9.563, 1.886, 23.011], [-11.67, 3.052, 23.917], [-3.186, 3.058, 23.908], [-7.457, 3.052, 23.917], [-11.676, 0.326, 24.292], [-3.186, 0.331, 24.282], [-7.45, 0.326, 24.292], [-1.047, 1.274, 25.394], [-5.326, 1.274, 25.394], [-9.563, 1.256, 25.426], [-1.047, 3.87, 25.39], [-5.326, 3.87, 25.39], [-9.563, 3.858, 25.421], [-11.682, 2.213, 26.539], [-3.186, 2.228, 26.486], [-7.444, 2.213, 26.539], [-11.681, 4.668, 26.935], [-3.186, 4.68, 26.862], [-7.445, 4.668, 26.935], [-1.053, 0.651, 27.767], [-5.32, 0.651, 27.767], [-9.563, 0.644, 27.81], [-1.049, 3.264, 28.189], [-5.324, 3.264, 28.189], [-9.563, 3.24, 28.298]]}}], "notes_on_the_results": {"notes": ["the search could add or remove atoms at the chemical potentials given, as if from a reservoir, and the interface energy includes what that gained; had the two crystals been their only source, with pure elements left over, the same cells would give 1.54 J/m², or less if those elements reacted in turn"]}, "run_times": ["structure search with the learned potential PET-MAD (236 atoms): 746 s on 16 vCPUs (Intel Xeon).", "r²SCAN relaxation in our DFT code (236 atoms): 846 s on 60 vCPUs (AMD EPYC).", "r²SCAN single point in our DFT code (236 atoms): 620 s on 60 vCPUs (AMD EPYC)."]}